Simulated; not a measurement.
{"formula": "VMnAs", "space_group": "P4/nmm", "property": "surface energy and work function", "of": {"face": "(1 0 0)", "termination": "VMnAs, with VMnAs at 1.86 Å beneath it as cut"}, "method": {"name": "r²SCAN on a slab", "program": "dft"}, "notes": ["The cut breaks 16.6 Mn–As (2.67 Å), 8.3 V–As (2.55 Å), 8.3 V–Mn (2.88 Å) and 8.3 V–V (2.63 Å) bonds per nm², for the two new faces together.", "The slab is bare and stoichiometric. A learned potential (PET-OMat) chose its cut and starting positions, from which r²SCAN relaxed it.", "The remaining notes are on the crystal's structure and ground state.", "r²SCAN can give a metal moments that are too large, or that the real one lacks, and can choose the wrong order.", "r²SCAN's large moments on Mn made several metals' volumes over 5% too large in our tests."], "caution": "Some of these results are doubtful; see the notes after them.", "values": {"surface_energy_J_per_m2": null, "work_function_eV": null}, "structure": {"origin_choice": 2, "cell": {"a": 3.723, "c": 6.461}, "sites": [["V", "2a", 0.75, 0.25, 0], ["Mn", "2c", 0.25, 0.25, 0.3411], ["As", "2c", 0.25, 0.25, 0.7308]], "relaxed_in": "r²SCAN", "starting_structure": "a measured one from the Crystallography Open Database", "slab": {"atoms": 18, "thickness_A": 11.2, "surface_cell": {"a": 3.72, "b": 6.46, "gamma": 90.0}}}, "ground_state": {"method": "r²SCAN", "program": "dft", "energy_above_hull_meV_per_atom": 0, "magnetic_order": "antiferromagnetic"}, "notes_on_the_results": {"notes": ["The slab, or the cell that it's set against, may not have kept the crystal's state of spins and orbitals. So its figures are unreliable, and none is given as a value.", "The remaining notes are on the crystal's structure and ground state.", "Learned potentials relaxed some other structures of this formula and put them higher, and DFT didn't calculate them, so one may still be lower."], "on_the_method": {"known_error": "None applies, since it gives no value."}}, "run_times": {"this_property": ["The learned potential PET-OMat, first guess at the structure, which DFT may not use (6 atoms): 9 s on 4 vCPUs (Intel Xeon).", "The learned potential PET-OMat, screening and relaxations of candidate slabs, 3 runs (at most 96 atoms): from 33 s (1 face) to 3.0 min (12 faces) on 16 vCPUs, summing to 4.7 min.", "r²SCAN relaxation in a fixed cell, 4 runs (spin-polarised, cell with vacuum): from 18 s (12 atoms, 100 k-points, 4 steps) to 7.8 min (60 atoms, 21 k-points, 6 steps) on 16 vCPUs (AMD EPYC), summing to 15 min.", "r²SCAN single point, 8 runs (spin-polarised): from 16 s (6 atoms, 2,475 k-points) to 5.0 min (60 atoms, 55 k-points, cell with vacuum) on 16 vCPUs (AMD EPYC), summing to 11 min.", "Together these used 8.2 vCPU-hours.", "These runs were for 4 cuts of its faces together."]}}